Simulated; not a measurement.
{"formula": "BiFeO3", "space_group": "R3c", "property": "the elastic constants, and the bulk, shear and Young's moduli, in a hybrid", "method": {"name": "small strains in a hybrid, starting from the crystal as relaxed in HSEsol", "program": "dft", "run_in": "HSEsol", "as_run": ["The DFT code strained the relaxed crystal in HSEsol. Its stresses aren't corrected for its coarse k-mesh, since r²SCAN may not hold this insulator's state."], "by_quantity": ["bulk modulus: HSEsol, Hill's mean"], "in_general": "The crystal is strained slightly along each independent direction, in the hybrid that relaxed it and its own magnetic order. Each cell's atoms are relaxed on a coarse k-mesh, and r²SCAN's change of stress on a fine one corrects for that, except in a magnetic or correlated insulator, or where a strain nearly closes r²SCAN's gap. The moduli are Hill's means at 0 K. The DFT code relaxes the crystal and each strained cell's atoms, and gives the stresses. Our own scripts combine them and fit the constants."}, "caution": "Some of these results are doubtful; see the notes after them.", "values": {"bulk_modulus_in_GPa": 117, "shear_modulus_in_GPa": 44, "Young's_modulus_in_GPa": 118}, "structure": {"cell": {"a": 5.526, "c": 13.739}, "sites": [["Bi", "6a", 0, 0, 0], ["Fe", "6a", 0, 0, 0.2211], ["O", "18b", 0.1114, 0.3521, 0.2849]], "relaxed_in": "HSEsol", "starting_structure": "a measured one from the Crystallography Open Database"}, "notes_on_the_results": {"notes": ["The DFT code strained the relaxed crystal in HSEsol. Its stresses aren't corrected for its coarse k-mesh, since r²SCAN may not hold this insulator's state.", "Elastic constants in GPa (atoms relaxed under strains of about 1%, x along a and y in the plane of a and b): C₁₁ = 243, C₁₂ = 129, C₁₃ = 50.2, C₃₃ = 161, C₄₄ = 38.0, C₁₄ = 27.5.", "A polycrystal, by Hill's mean: bulk modulus 117 GPa, shear modulus 44.3 GPa, Young's modulus 118 GPa, Poisson's ratio 0.33. The crystal is so anisotropic that the mean is only a rough guide, since Reuss's and Voigt's bounds put the shear modulus between 34.0 and 54.6 GPa."]}, "run_times": {"this_calculation": ["HSEsol relaxation in a fixed cell for the elastic constants, 5 runs (10 atoms, 50 k-points, spin-polarised): from 1.8 min (4 steps) to 20 min (8 steps) on 16 vCPUs, summing to 55 min."]}}